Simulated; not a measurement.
{"title": "H₂O replacing Cl on (*Ge)₂(*GeCl)GeCl, on Ge(100)-(2×1), with one Cl on each dimer atom", "sort": "exchange of an end group", "process": "chemical etching, by neutral molecules or atoms in a vacuum, with no ions, light or solvent", "equation": "(*Ge)₂(*GeCl)GeCl + H₂O(g) → (*Ge)₂(*GeCl)Ge(OH) + HCl(g)", "notation": "A star marks an atom that is bound to the rest of the solid, a dot a dangling bond, and (g) one molecule or atom in the gas.", "surface": "Ge(100)-(2×1), with one Cl on each dimer atom.", "molecules": ["H₂O, water"], "series": [{"series": "A molecule breaks one of a surface atom's bonds (the proton's relay: none; the surface: Ge(100)-(2×1), with one Cl on each dimer atom; the site: 1; the bond: to Cl; the atom's end groups: Cl; the atom's bonds to the solid: 3)", "what_changes": "the etchant", "here": "H₂O"}, {"series": "A molecule breaks one of a surface atom's bonds (the etchant: H₂O; the surface: Ge(100)-(2×1), with one Cl on each dimer atom; the site: 1; the bond: to Cl; the atom's end groups: Cl; the atom's bonds to the solid: 3)", "what_changes": "the proton's relay", "here": "none"}, {"series": "A molecule breaks one of a surface atom's bonds (the etchant: H₂O; the proton's relay: none; the atom's end groups: Cl; the atom's bonds to the solid: 3; the kind of bond: an end group's)", "what_changes": "the surface and its site", "here": "Ge(100)-(2×1), with one Cl on each dimer atom; site 1; (*Ge)₂(*GeCl)GeCl; bond to Cl"}, {"series": "A molecule breaks one of a surface atom's bonds (the etchant: H₂O; the proton's relay: none; the surface: Ge(100)-(2×1), with one X on each dimer atom; the site: 1; the bond: to X; the atom's end groups: X; the atom's bonds to the solid: 3)", "what_changes": "the halogen X", "here": "Cl"}], "method": {"slab": "The slab was cut from the bulk crystal, with 7 atomic layers and an H-capped back. The lowest 2 layers and their H are held. For this record DFT relaxed all but the 32 held atoms of the slab's 80 (Ge₅₆H₁₆Cl₈), in a periodic cell of 11.31 by 11.31 Å at 90° (1.28 nm²) that is 27.5 Å high. The cell's sides and the held atoms' places were set beforehand, with our DFT code, another plane-wave PAW code.", "dft": "Plane-wave PAW DFT in VASP 6.6.1, with a cutoff of 500 eV, a 2×2 mesh of k-points shifted from Γ by 0.5 and 0.5 of a step, Gaussian smearing of 0.01 eV and a dipole correction. Each gas is one molecule in a box, at the same cutoff. The PAW datasets are VASP's Cl_h, Ge_GW, Ge_d, H_GW and O_GW_new, whose projectors are applied in real space on slabs. Of an element's two, the one with the d shell as valence is for its atoms in the bonds that the search named, those that leave, those bound to N, O or F before the step, and a gas's. Structures were converged on r²SCAN+rVV10's own forces, to 0.03 eV/Å unless a doubt says otherwise, by our optimiser, in which a learned potential only chooses the next point. Each energy is then a single point from a fresh start, with its total moment held at a whole number. Where a closed shell on a slab had orbitals that polarise easily, or a narrow gap, a start with opposed moments was tried too, and a triplet if that won, if the gap was narrow or, in r²SCAN+rVV10, if one atom had filled and empty levels close together. A molecule with a small gap was tried at other total moments. Other methods began from r²SCAN+rVV10's moments, and on a slab kept an open shell's total. The lowest state is given, and that search can miss a lower one. The values in HSE06-D3(BJ), rev-vdW-DF2 and RPBE are such single points on r²SCAN+rVV10's structures, and not those methods' own minima or saddles. RPBE has no dispersion term, so can put a state that dispersion binds, as it does a large adsorbed molecule, far too high. Short launches in RPBE start each run, seed its spins, and print the charges of r²SCAN+rVV10's orbitals, which they then hold still. Their energies and forces, of which VASP can warn, aren't used. HSE06's exact exchange is on VASP's coarser grid (PRECFOCK = Fast), which by an estimate puts about 1% of such cases off by 0.02 to 0.05 eV, or over 10% of a small value.", "search": "Paths were searched with the potential PET-MAD (PET-MAD-S 1.6, learned from r²SCAN without spin), with D3(BJ) added. From 1 choice of reacting atoms it relaxed 112 poses with the bonds half made, tried to climb from 16 of them to saddles, and drove the bonds from 10 other starts, and found 22 paths, repeats included. 5 of the lowest paths were then tried in DFT. The record gives one that runs downhill from the gas if there is one, and otherwise the lowest, preferring those without side reactions. Each saddle has a negative curvature in DFT, and was followed down on both sides. A lower path, or another reaction altogether, may exist. Any barrier between the gas and the path's start wasn't searched for in DFT. Beside those counts, a second search from 40 new starts, with another learned potential, offered DFT one further path. The lowest product was also sought by a second search, from new starts.", "clusters": "A value “on a cluster” is the slab's in HSE06-D3(BJ), plus the named method's less HSE06-D3(BJ)'s on H11ClGe4O, which is cut from each structure around the reacting atoms, with H on its 9 cut bonds. A gas is its own cluster. Those runs are PySCF's, all-electron and scalar-relativistic (X2C), with density fitting and no counterpoise correction. The functionals are in x2c-TZVPPall with added diffuse functions, and the VV10 and rVV10 terms are evaluated on densities that were converged without them. CCSD(T) is on restricted Hartree–Fock orbitals in x2c-TZVPPall, with a frozen core, and without the empty natural orbitals that MP2 and HSE06 hardly fill. MP2 adds those orbitals and the step to x2c-QZVPPall with diffuse functions, without extrapolating. Whatever the cluster leaves out, such as most of a molecule's binding by dispersion, stays the hybrid's. As a test of the cut, the change from r²SCAN+rVV10 to HSE06-D3(BJ) in the barrier differs by 0.03 eV between cluster and slab, or 3% of that value. In six steps of deposition, ωB97M-V's values on a cluster lay a mean 0.07 eV (6%) from its values on the whole slab in our DFT code, mostly binding more, and 0.19 eV (25%) for one adsorption.", "zero_point_terms": "They are harmonic, from the vibrations of 8 atoms at and around the reacting bonds, with all the others held. DFT's are from central differences of 0.03 Å, which soften the turning of an X–H, so that a free H₂'s or HF's reads up to about 200i cm⁻¹. "}, "known_errors": ["Where 17 saddles from the same search were set against experiments, mostly for small molecules on silicon and metals, r²SCAN+rVV10's energy from the gas was off by 0.38 eV on average (70% of their mean size), and too low in 16. Against seven measured activation energies of eliminations from silanes, halodisilanes and germanes in the gas, r²SCAN+rVV10 with zero-point terms was off by 0.18 eV on average (8%), and missed our mark on the changes between like reactions (0.28 eV off, or about 100% of their mean size). On those molecules ωB97M-V (7%) and CCSD(T) (5%) met our marks. The highest step of one atom's removal didn't predict the measured activation energies of eight whole etches of Si and SiO₂, and missed our mark. Three of those, all by halogens or their atoms, had a stage for which no path to a stable product was found, and the other five were off by 0.8 eV on average (about 80%). These checks, and any counts of repeated searches, are from calculations in our DFT code, another code. The quickest 26 of 28 steps that were searched afresh in both codes had the same sort of outcome, though in one a search found only a part of the path. Their r²SCAN+rVV10 barriers and other energies differed by a mean 0.018 eV (under 2%), and by at most 0.05 eV but for two reaction energies (0.13 and 0.28 eV), whose searches probably found different products. The other 2 weren't compared.", "In a random 44 steps with a whole barrier, a harder search from another seed moved that by a mean 0.04 eV (3%), and lowered no highest saddle by over 0.05 eV, but in two it found only a barrier 0.3 or 0.5 eV (5 or 48%) higher. Of eight with a partial or stray path, it lowered one by 1.05 eV (75% of those barriers' mean). Of 11 with no barrier, it gave a saddle in one. ", "Energies are electronic ones, extrapolated to no smearing, with no zero-point, thermal or entropy terms and no spin–orbit coupling. They hold for this slab and coverage, and the slab's size wasn't varied for this case."], "reacting_bonds": {"mechanism_searched": "The reacting Ge atom gains OH, and the Cl atom from which it parts gains H.", "site_and_mechanism": "directly", "bonds_to_form": ["Ge49–O81", "Cl73–H82"], "bonds_to_break": ["O81–H82", "Ge49–Cl73"]}, "outcome": "Two saddles were found on the path. The step's largest rise is from the adsorbed complex to the products apart.", "values": [{"quantity": "barrier", "definition": "The energy of saddle 1 less that of the adsorbed complex. It's the path's largest rise from a minimum to a later saddle. The path itself starts 0.18 eV above the latter, and no barrier between those two was calculated. Each method takes its own largest such value, among the sound states that it calculated, so in rev-vdW-DF2 and ωB97M-V on a cluster it's from the adsorbed complex to saddle 2.", "eV": {"r²SCAN+rVV10": 0.87, "CCSD(T) on a cluster": 0.97, "HSE06-D3(BJ)": 0.89, "rev-vdW-DF2": 0.82, "RPBE": 0.98, "ωB97M-V on a cluster": 0.94}, "agreement": "The slab's 3 methods with dispersion span 0.07 eV, or 8% of r²SCAN+rVV10's value.", "zero_point_term_to_add_eV": {"r²SCAN+rVV10": 0.0}}, {"quantity": "saddle's energy from the gas", "definition": "The energy of saddle 1 less that of the reactants apart. It's negative where the saddle lies below the gas's level. Each method takes its own largest such value, among the sound states that it calculated, so in rev-vdW-DF2 and ωB97M-V on a cluster it's from the reactants apart to saddle 2.", "eV": {"r²SCAN+rVV10": 0.28, "CCSD(T) on a cluster": 0.48, "HSE06-D3(BJ)": 0.39, "rev-vdW-DF2": 0.28, "RPBE": 1.04, "ωB97M-V on a cluster": 0.41}, "agreement": "The slab's 3 methods with dispersion agree on the sign, and span 0.11 eV, or 39% of r²SCAN+rVV10's value. RPBE, without dispersion, has the same sign as r²SCAN+rVV10.", "zero_point_term_to_add_eV": {"r²SCAN+rVV10": 0.07}}, {"quantity": "reverse barrier", "definition": "The energy of saddle 1 less that of the path's end. It's the largest such rise on the way back from the path's end. Each method takes its own largest such value, among the sound states that it calculated, so in rev-vdW-DF2 and ωB97M-V on a cluster it's from the path's end to saddle 2.", "eV": {"r²SCAN+rVV10": 0.03, "CCSD(T) on a cluster": 0.1, "HSE06-D3(BJ)": 0.02, "rev-vdW-DF2": 0.0, "RPBE": 0.06, "ωB97M-V on a cluster": 0.05}, "agreement": "The slab's 3 methods with dispersion span 0.03 eV.", "zero_point_term_to_add_eV": {"r²SCAN+rVV10": 0.07}}, {"quantity": "largest rise", "definition": "Each method's own largest rise from one state to a later one, between the reactants and the products, among the states that it calculated. In r²SCAN+rVV10 it's from the adsorbed complex to the products apart.", "eV": {"r²SCAN+rVV10": 1.14, "CCSD(T) on a cluster": 1.05, "HSE06-D3(BJ)": 1.15, "rev-vdW-DF2": 1.1, "RPBE": 1.04, "ωB97M-V on a cluster": 1.11}, "agreement": "The slab's 3 methods with dispersion span 0.05 eV, or 4% of r²SCAN+rVV10's value.", "zero_point_term_to_add_eV": {"r²SCAN+rVV10": -0.14}}, {"quantity": "adsorption energy", "definition": "The energy of the adsorbed complex less that of the reactants apart. It's negative where the gas binds, before it reacts. Only places near the reacting sites were searched.", "eV": {"r²SCAN+rVV10": -0.59, "CCSD(T) on a cluster": -0.49, "HSE06-D3(BJ)": -0.5, "rev-vdW-DF2": -0.54, "RPBE": 0.06, "ωB97M-V on a cluster": -0.53}, "agreement": "The slab's 3 methods with dispersion agree on the sign, and span 0.09 eV, or 15% of r²SCAN+rVV10's value. RPBE, without dispersion, has the opposite sign to r²SCAN+rVV10.", "zero_point_term_to_add_eV": {"r²SCAN+rVV10": 0.07}}, {"quantity": "reaction energy", "definition": "The energy of the products apart less that of the reactants apart. It's negative where the step releases energy. The surface after was relaxed from this path's end, and may not be in its lowest form.", "eV": {"r²SCAN+rVV10": 0.55, "CCSD(T) on a cluster": 0.56, "HSE06-D3(BJ)": 0.65, "rev-vdW-DF2": 0.57, "RPBE": 0.48, "ωB97M-V on a cluster": 0.58}, "agreement": "The slab's 3 methods with dispersion agree on the sign, and span 0.10 eV, or 18% of r²SCAN+rVV10's value. RPBE, without dispersion, has the same sign as r²SCAN+rVV10.", "zero_point_term_to_add_eV": {"r²SCAN+rVV10": -0.07}}, {"quantity": "reaction energy before anything leaves", "definition": "The energy of the path's end less that of the reactants apart.", "eV": {"r²SCAN+rVV10": 0.25, "CCSD(T) on a cluster": 0.38, "HSE06-D3(BJ)": 0.37, "rev-vdW-DF2": 0.28, "RPBE": 0.98, "ωB97M-V on a cluster": 0.37}, "agreement": "The slab's 3 methods with dispersion agree on the sign, and span 0.12 eV, or 48% of r²SCAN+rVV10's value. RPBE, without dispersion, has the same sign as r²SCAN+rVV10.", "zero_point_term_to_add_eV": {"r²SCAN+rVV10": -0.01}}, {"quantity": "desorption energy of what leaves", "definition": "The energy of the products apart less that of the path's end. It includes the surface's relaxation afterwards, and no barrier to it was searched for.", "eV": {"r²SCAN+rVV10": 0.3, "CCSD(T) on a cluster": 0.18, "HSE06-D3(BJ)": 0.28, "rev-vdW-DF2": 0.28, "RPBE": -0.5, "ωB97M-V on a cluster": 0.22}, "agreement": "The slab's 3 methods with dispersion agree on the sign, and span 0.02 eV, or 7% of r²SCAN+rVV10's value. RPBE, without dispersion, has the opposite sign to r²SCAN+rVV10.", "zero_point_term_to_add_eV": {"r²SCAN+rVV10": -0.07}}], "rate_constants": {"about": "log₁₀ of rates in s⁻¹ over one saddle at one site, by harmonic transition-state theory. Each takes its method's energies, and r²SCAN+rVV10's quantum vibrations of the atoms that the zero-point terms cover, with those under 50 cm⁻¹ raised to that. The spread is that of the methods with dispersion. It isn't the whole error, since tunnelling, other paths, anharmonic motion and the other atoms' entropy are left out. None is given where a barrier is too low for the theory, or from a molecule that the method binds by under 3kT. They haven't been checked against measurements, and aren't rates of growth or etching.", "tables": [{"of": "From the gas over saddle 1. It's for a free site and an ideal gas at 1 Torr, and holds while adsorbed molecules mostly desorb again. None is given where they would mostly fill the site. The products lie above this saddle, so the whole step can be far slower. In ωB97M-V on a cluster another of the path's rises is larger, so there the step can be slower than this.", "rates": [{"celsius": 25, "log10_per_second": {"r²SCAN+rVV10": -3.6, "CCSD(T) on a cluster": -7.1, "HSE06-D3(BJ)": -5.5, "rev-vdW-DF2": -3.3, "RPBE": -16.5, "ωB97M-V on a cluster": -5.0}, "spread_in_decades": 3.8}, {"celsius": 250, "log10_per_second": {"r²SCAN+rVV10": -1.3, "CCSD(T) on a cluster": -3.3, "HSE06-D3(BJ)": -2.4, "rev-vdW-DF2": -1.1, "RPBE": -8.6, "ωB97M-V on a cluster": -2.1}, "spread_in_decades": 2.2}, {"celsius": 600, "log10_per_second": {"r²SCAN+rVV10": 0.0, "CCSD(T) on a cluster": -1.2, "HSE06-D3(BJ)": -0.6, "rev-vdW-DF2": 0.1, "RPBE": -4.4, "ωB97M-V on a cluster": -0.5}, "spread_in_decades": 1.3}]}, {"of": "From the adsorbed complex over saddle 1. The molecule can desorb instead, so this doesn't rank gases by how readily they react. The products lie above this saddle, so the whole step can be far slower. In ωB97M-V on a cluster another of the path's rises is larger, so there the step can be slower than this.", "rates": [{"celsius": 25, "log10_per_second": {"r²SCAN+rVV10": -2.4, "CCSD(T) on a cluster": -4.1, "HSE06-D3(BJ)": -2.8, "rev-vdW-DF2": -1.1, "RPBE": null, "ωB97M-V on a cluster": -2.8}, "spread_in_decades": 3.0}, {"celsius": 250, "log10_per_second": {"r²SCAN+rVV10": 3.7, "CCSD(T) on a cluster": 2.8, "HSE06-D3(BJ)": 3.5, "rev-vdW-DF2": 4.5, "RPBE": null, "ωB97M-V on a cluster": 3.5}, "spread_in_decades": 1.7}, {"celsius": 600, "log10_per_second": {"r²SCAN+rVV10": 7.0, "CCSD(T) on a cluster": 6.4, "HSE06-D3(BJ)": 6.8, "rev-vdW-DF2": 7.4, "RPBE": null, "ωB97M-V on a cluster": 6.8}, "spread_in_decades": 1.0}]}, {"of": "Backwards from the path's end over saddle 1. The molecule can desorb instead, so this doesn't rank gases by how readily they react. In ωB97M-V on a cluster another of the path's rises is larger, so there the step can be slower than this.", "rates": [{"celsius": 25, "log10_per_second": {"r²SCAN+rVV10": 10.7, "CCSD(T) on a cluster": 9.5, "HSE06-D3(BJ)": 10.9, "rev-vdW-DF2": 11.7, "RPBE": null, "ωB97M-V on a cluster": 11.3}, "spread_in_decades": 2.2}, {"celsius": 250, "log10_per_second": {"r²SCAN+rVV10": 11.5, "CCSD(T) on a cluster": null, "HSE06-D3(BJ)": 11.6, "rev-vdW-DF2": 12.1, "RPBE": null, "ωB97M-V on a cluster": 11.8}}, {"celsius": 600, "log10_per_second": {"r²SCAN+rVV10": 11.9, "CCSD(T) on a cluster": null, "HSE06-D3(BJ)": null, "rev-vdW-DF2": null, "RPBE": null, "ωB97M-V on a cluster": null}}]}]}, "notes": ["A separate search over sites and conformers found no product of this equation alone that lies more than 0.05 eV below this path's."], "states": {"about": "All of these are r²SCAN+rVV10's, unless a key names another method. An atom's number is its place in the cell, and a bonded neighbour is any atom within about 1.3 times the sum of the covalent radii, which at a saddle can be a mere contact. Energies count from the surface before the step, with any arriving gas far away. An imaginary wavenumber is from DFT's curvature along a direction that the optimiser's model gave, so its size is roughly a lower limit. Stiff vibrations are the harmonic ones above 1300 cm⁻¹, of the atoms around the reacting bonds alone. A slab's gap and edges are those of the whole thin slab at its k-points, surface states and underside included, so they aren't the material's own. Those points omit Γ, so they can overstate even the slab's gap, and serve only to compare states. Where a molecule has no bound empty level, its LUMO is a state of its box. The dipole is the whole cell's, and is positive where its positive end is on top. Bader's charges are left out where their basins were doubtful, and on a slab with covalent bonds between like atoms, where their signs can mislead. Hirshfeld's are on another scale, and are usually several times smaller. ", "in_order": [{"state": "the surface before the step", "is": "a minimum", "lengths_Å": {"Ge49–Cl73": 2.15}, "bonded_neighbours_Å": {"Ge49": "Cl73 2.15, Ge41 2.45, Ge42 2.45, Ge52 2.52", "Cl73": "Ge49 2.15"}, "hirshfeld_charges_e": {"Ge49": 0.12, "Cl73": -0.11}, "gap_eV": {"r²SCAN+rVV10": 1.32, "HSE06-D3(BJ)": 1.69}, "band_edges_from_the_vacuum_eV": {"r²SCAN+rVV10": {"highest_filled": -6.41, "lowest_empty": -5.1}, "HSE06-D3(BJ)": {"highest_filled": -6.68, "lowest_empty": -5.0}}, "dipole_e_Å": -1.15}, {"state": "the arriving gas", "is": "a molecule of H₂O", "lengths_Å": {"O81–H82": 0.96}, "stiff_vibrations_per_cm": [1629, 3778, 3882], "bonded_neighbours_Å": {"O81": "H82 0.96, H83 0.96", "H82": "O81 0.96"}, "hirshfeld_charges_e": {"O81": -0.31, "H82": 0.15}, "homo_lumo_gap_eV": {"r²SCAN+rVV10": 7.19, "HSE06-D3(BJ)": 7.95}}, {"state": "the adsorbed complex", "is": "a minimum off the path, the lowest that was found with the gas whole, which may lie at another site", "energy_eV": -0.59, "lengths_Å": {"O81–H82": 0.97, "O81–Ge43": 2.88, "O81–Ge42": 2.88}, "stiff_vibrations_per_cm": [1637, 3632, 3701], "bonded_neighbours_Å": {"Ge42": "Ge50 2.45, Ge49 2.45, Ge34 2.47, Ge37 2.48", "Ge43": "Ge51 2.45, Ge54 2.45, Ge34 2.47, Ge35 2.48", "O81": "H83 0.97, H82 0.97", "H82": "O81 0.97"}, "hirshfeld_charges_e": {"Ge42": 0.02, "Ge43": 0.02, "O81": -0.26, "H82": 0.11}, "gap_eV": {"r²SCAN+rVV10": 1.34, "HSE06-D3(BJ)": 1.71}, "dipole_e_Å": -1.01}, {"state": "the path's start", "is": "a minimum", "energy_eV": -0.41, "lengths_Å": {"Ge49–O81": 3.02, "Cl73–H82": 3.08, "O81–H82": 0.97, "Ge49–Cl73": 2.16}}, {"state": "saddle 1", "is": "a saddle", "energy_eV": 0.28, "lengths_Å": {"Ge49–O81": 1.98, "Cl73–H82": 1.94, "O81–H82": 1.01, "Ge49–Cl73": 2.94}, "angles_deg": {"H82–O81–Ge49": 101, "Cl73–Ge49–O81": 65, "O81–H82–Cl73": 138, "Ge49–Cl73–H82": 54}, "stiff_vibrations_per_cm": [1417, 2890, 3595], "bonded_neighbours_Å": {"Ge49": "O81 1.98, Ge41 2.42, Ge42 2.43, Ge52 2.50", "Cl73": "none", "O81": "H83 0.98, H82 1.01, Ge49 1.98", "H82": "O81 1.01"}, "hirshfeld_charges_e": {"Ge49": 0.16, "Cl73": -0.25, "O81": -0.15, "H82": 0.12}, "gap_eV": {"r²SCAN+rVV10": 1.33, "HSE06-D3(BJ)": 1.69}, "dipole_e_Å": -0.9}, {"state": "intermediate 1", "is": "a minimum", "energy_eV": 0.21, "lengths_Å": {"Ge49–O81": 1.95, "Cl73–H82": 1.79, "O81–H82": 1.06, "Ge49–Cl73": 3.37}}, {"state": "saddle 2", "is": "a saddle", "energy_eV": 0.25, "lengths_Å": {"Ge49–O81": 1.86, "Cl73–H82": 1.45, "O81–H82": 1.33, "Ge49–Cl73": 3.49}, "angles_deg": {"H82–O81–Ge49": 103, "Cl73–Ge49–O81": 52, "O81–H82–Cl73": 167, "Ge49–Cl73–H82": 38}, "stiff_vibrations_per_cm": [3676], "bonded_neighbours_Å": {"Ge49": "O81 1.86, Ge42 2.43, Ge41 2.44, Ge52 2.49", "Cl73": "H82 1.45", "O81": "H83 0.97, Ge49 1.86", "H82": "Cl73 1.45"}, "hirshfeld_charges_e": {"Ge49": 0.17, "Cl73": -0.16, "O81": -0.21, "H82": 0.07}, "gap_eV": {"r²SCAN+rVV10": 1.35, "HSE06-D3(BJ)": 1.71}, "dipole_e_Å": -1.0}, {"state": "the path's end", "is": "a minimum", "energy_eV": 0.25, "lengths_Å": {"Ge49–O81": 1.83, "Cl73–H82": 1.36, "O81–H82": 1.51, "Ge49–Cl73": 3.58}, "stiff_vibrations_per_cm": [1833, 3683], "bonded_neighbours_Å": {"Ge49": "O81 1.83, Ge42 2.44, Ge41 2.44, Ge52 2.49", "Cl73": "H82 1.36", "O81": "H83 0.97, Ge49 1.83", "H82": "Cl73 1.36"}, "hirshfeld_charges_e": {"Ge49": 0.17, "Cl73": -0.12, "O81": -0.24, "H82": 0.07}, "gap_eV": {"r²SCAN+rVV10": 1.34, "HSE06-D3(BJ)": 1.71}, "dipole_e_Å": -1.01}, {"state": "the surface after the step", "is": "a minimum", "lengths_Å": {"Ge49–O81": 1.78}, "stiff_vibrations_per_cm": [3735], "bonded_neighbours_Å": {"Ge49": "O81 1.78, Ge42 2.45, Ge41 2.45, Ge52 2.51", "O81": "H83 0.97, Ge49 1.78"}, "hirshfeld_charges_e": {"Ge49": 0.18, "O81": -0.3}, "gap_eV": {"r²SCAN+rVV10": 1.32, "HSE06-D3(BJ)": 1.69}, "band_edges_from_the_vacuum_eV": {"r²SCAN+rVV10": {"highest_filled": -6.27, "lowest_empty": -4.95}, "HSE06-D3(BJ)": {"highest_filled": -6.54, "lowest_empty": -4.85}}, "dipole_e_Å": -1.05}, {"state": "the leaving gas", "is": "a molecule of HCl", "lengths_Å": {"Cl73–H82": 1.28}, "stiff_vibrations_per_cm": [2978], "bonded_neighbours_Å": {"Cl73": "H82 1.28", "H82": "Cl73 1.28"}, "hirshfeld_charges_e": {"Cl73": -0.11, "H82": 0.11}, "homo_lumo_gap_eV": {"r²SCAN+rVV10": 7.79, "HSE06-D3(BJ)": 8.3}}]}, "structures": {"about": "Positions in Å of the reacting groups and the atoms that hold them, with the vacuum along +z. The minima and saddles are r²SCAN+rVV10's. The slab is periodic in its plane, so two bonded atoms may be printed a cell apart.", "the path's start": "Ge41 4.31 4.19 14.01; Ge42 7.14 7.00 14.07; Ge49 6.15 5.13 15.32; Ge52 7.93 3.32 15.29; Cl73 5.31 5.67 17.23; O81 8.47 5.67 17.17; H82 8.25 6.42 17.74; H83 8.67 4.92 17.76", "saddle 1": "Ge41 4.29 4.17 14.00; Ge42 7.15 7.04 14.02; Ge49 6.23 5.09 15.13; Ge52 7.99 3.33 15.20; Cl73 3.81 6.47 16.09; O81 6.14 5.34 17.09; H82 5.19 5.68 17.20; H83 6.34 4.54 17.61", "saddle 2": "Ge41 4.28 4.17 14.08; Ge42 7.14 7.04 14.00; Ge49 6.25 5.10 15.17; Ge52 7.99 3.33 15.22; Cl73 3.14 5.80 16.59; O81 5.86 5.51 16.94; H82 4.54 5.65 16.93; H83 6.20 4.84 17.56", "the path's end": "Ge41 4.29 4.18 14.10; Ge42 7.13 7.03 14.00; Ge49 6.24 5.12 15.22; Ge52 7.98 3.33 15.23; Cl73 3.07 5.78 16.75; O81 5.91 5.53 16.97; H82 4.40 5.67 17.02; H83 6.32 4.89 17.57"}, "run_times": ["search for the step's paths with the learned potential PET-MAD and D3(BJ) (83 atoms): 1,970 s on 16 vCPUs (AMD EPYC).", "starts for a second search with the learned potential PET-MAD and D3(BJ) (83 atoms): 315 s on 8 vCPUs (AMD EPYC).", "searches for saddles and their ends with a learned potential, and not DFT (83 atoms): 69 s on one shared H100.", "single points on a second search's paths with the learned potential PET-MAD and D3(BJ) (83 atoms): 32 s on 4 vCPUs (AMD EPYC).", "search for the lowest product with the learned potential PET-MAD and D3(BJ) (83 atoms): 174 s on 16 vCPUs (AMD EPYC).", "first guesses at the step's saddles with the learned potential PET-MAD and D3(BJ) (83 atoms): 172 s on 16 vCPUs (Intel Xeon).", "relaxations with a learned potential, and not DFT (81 atoms): 19 s on one shared H100.", "checks of the proposed structures with the learned potential PET-MAD and D3(BJ) (83 atoms): 25 s on 8 vCPUs (AMD EPYC).", "single points of a molecule or a capped cluster in HSE06-D3(BJ), ωB97M-V, r²SCAN+rVV10, in a triple-zeta basis, in PySCF, 8 runs (2 to 17 atoms): 9 to 166 s each on 8 vCPUs (AMD EPYC, Intel Xeon).", "CCSD(T) of a molecule or a capped cluster in a triple-zeta basis, with MP2 in a quadruple-zeta one, in PySCF, 6 runs (14 to 17 atoms): 547 to 1,467 s each on 16 vCPUs (AMD EPYC, Intel Xeon).", "CCSD(T) of a molecule or a capped cluster in a triple-zeta basis, with MP2 in a quadruple-zeta one, in PySCF, 2 runs (2 to 3 atoms): 6 s each on 8 vCPUs (AMD EPYC, Intel Xeon)."]}